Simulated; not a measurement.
{"formula": "ZrPdCu2", "space_group": "Pmmn", "property": "optical response and colour of a metal", "method": {"name": "r²SCAN", "program": "dft", "known_error": "In our tests on 21 metals, its reflectance near 633 nm missed the measured one by 4 percentage points in the median, but by 19 to 28 in copper, TiN and AuAl₂, and in an earlier test by 38 in VN."}, "notes": ["The spectrum is that of independent particles, without local fields or spin–orbit coupling. The free electrons' damping isn't calculated, but taken as 0.1 eV. The transitions between bands are smeared by 0.1 eV, and their lifetimes, which would smooth peaks and dips, are left out.", "A reflectance is a flat surface's at normal incidence, and the colour is that of its mirror reflection in daylight. They and ε are means over polarisations. The film is free-standing and has that mean ε, and the sunlight is AM1.5G. The sphere is far smaller than the wavelength, and a value for a range is a mean over photon energy.", "r²SCAN puts the filled d bands of Cu too high, so any transitions from them begin too low, in a true metal by some tenths of an eV.", "The lowest plasmon is taken as the first energy at which ε₁ rises through zero with an ε₂ under 2, or under 5 if that zero is sharp. The strongest peak of energy loss can lie far higher. Over 8 eV ε₁ often grazes zero, so the plasmon can be many eV wide, and another zero could have counted. Its energy hasn't been tested against measurement."], "structure": {"origin_choice": 2, "cell": {"a": 4.591, "b": 5.438, "c": 4.77}, "sites": [["Zr", "2a", 0.25, 0.25, 0.1499], ["Pd", "2b", 0.25, 0.75, 0.1746], ["Cu", "4e", 0.25, 0.5067, 0.6509]], "relaxed_in": "r²SCAN", "starting_structure": "a calculated one from the Alexandria database"}, "values": {"unscreened_plasma_energy_of_free_electrons_eV": 3.88, "least_unscreened_plasma_energy_over_polarisations_eV": 3.02, "polarisation_of_plasmon_and_onset": "along b", "lowest_plasmon_eV": 13.59, "interband_onset_eV": null, "reflectance_percent": {"450 nm": 52, "550 nm": 51, "633 nm": 51, "650 nm": 52}, "permittivity_at_633_nm": {"ε1": 5.0, "ε2": 18}, "interband_ε2": {"0.5 eV": 65, "0.75 eV": 35, "1 eV": 25, "1.25 eV": 18, "1.5 eV": 16, "2 eV": 17, "3 eV": 17, "5 eV": 11}, "colour_CIELAB": {"L*": 77, "a*": 0, "b*": 0, "C*": 1}, "sunlight_absorbed_by_an_opaque_piece_percent": 46, "daylight_through_a_10_nm_film_percent": 25, "width_of_hyperbolic_range_eV": 0.0, "absorption_of_a_small_sphere_in_water_um2_per_um3": {"400 to 700 nm": 12, "700 to 1350 nm": 5.8}, "mean_interband_ε2_from_800_to_2500_nm": 29}, "ground_state": {"method": "r²SCAN", "program": "dft", "energy_above_hull_meV_per_atom": 51, "magnetic_order": "none"}, "notes_on_the_results": {"notes": ["The free electrons' plasma energy is 3.88 eV (3.0 along a, 5.1 along b and 3.2 along c). The plasmon is given for light polarised along b, where the crystal conducts best. That polarisation's ε₁ first rises through zero at 2.56 eV, but with an ε₂ of 12 that is too damped to count as a plasmon. The lowest zero that is sharp, or has little loss, is the plasmon at 13.59 eV.", "Up to 8 eV, the mean ε₂ of the transitions between bands has a local peak of 14 at 4.4 eV. For light polarised along b, the ε₂ of the transitions between bands is already over 1 at 0.3 eV, the lowest energy that is looked at, so no onset is given. A clear window, in which it stays under 1 just above the plasmon, is looked for only where the plasmon lies under 5 eV.", "At 633 nm, by axis, ε is 10 + 12i along a, −8.8 + 18i along b and 13 + 22i along c. Depending on the polarisation, it reflects 40% along a, 63% along b and 51% along c, a contrast of 23 points.", "Between 0.5 and 5 eV, a small sphere of it in water absorbs with its most prominent peak at 1.27 eV, where its cross-section for each volume is 7.7 μm² per μm³ and ε is −0.08 + 11i for the polarisation that absorbs most. By 5 eV that cross-section has risen further, to 49. The sphere's plasmon needs ε₁ near −3.5 and a small ε₂.", "From 1.15 eV to 2.56 eV, ε₁ is negative for one polarisation and positive for another, and that is the widest of several such stretches. But to count as hyperbolic it has to be larger in size than ε₂ in both, and no such range is 0.05 eV wide. Within that stretch it comes nearest at 1.92 eV, where ε is 9.8 + 12i along a, −9.5 + 20i along b and 14 + 22i along c."]}, "run_times": {"this_property": ["r²SCAN single point with independent-particle optics (8 atoms, 490 k-points, 245-point k-mesh for the optics, 127 bands, k·p interpolation between the k-points): 80 s on 4 vCPUs (AMD EPYC)."]}}